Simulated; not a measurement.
{"formula": "TlAgSe2", "space_group": "P6_3/mcm", "property": "relaxed structure and ground state", "method": {"name": "r²SCAN+D3", "program": "dft", "in_general": "The crystal is relaxed with density functional theory in a plane-wave PAW code, using r²SCAN+D3, with spin. That is r²SCAN, a meta-GGA functional, with the D3(BJ) correction for dispersion forces. DFT starts from a learned potential's guess (PET-MAD or PET-OMat) where that lies near the starting structure, and from the starting structure too where the guess goes far. A few collinear magnetic orders are tried wherever a moment survives, and the relaxation keeps the starting symmetry unless such an order lowers it. All this is at 0 K, for perfectly ordered crystals, without zero-point energy, spin–orbit coupling or a Hubbard U. D3 adds an attraction between pairs of atoms, whose strength goes by their elements and their numbers of neighbours. It is used with Becke–Johnson damping and without its three-body term. D4 has one, but its pair terms differ too, since they depend on charges and have other fitted numbers. In the binding between layers, chains or molecules, that difference outweighed the triples in about half of 38 crystals that we compared. For some elements the pairs' strength can change abruptly with the number of neighbours, which put steps of up to 75 meV per atom in the energies of their measured crystals as we scaled the cells. Such steps turned up with Cr, Mn, Fe, Co, Ni, Ge, Mo, Tc, Ru, Pd, In, Sn, W, Re, Tl and Pb, though seldom with some of them."}, "notes": ["The dispersion term of r²SCAN+D3 can change abruptly with an atom's number of neighbours. As we scaled measured crystals' cells, this put steps of up to 6 meV per atom in the energies of some with Tl. We didn't check this crystal or its elements' references for such a step. One could make its cell and energy wrong."], "caution": "Some of these results are doubtful; see the notes after them.", "values": {"volume_Å3_per_atom": 27.62, "density_g_per_cm3": 7.07, "formation_energy_eV_per_atom": 0.068, "band_gap_eV": 0.0, "magnetic_order": "none"}, "structure": {"cell": {"a": 10.171, "c": 7.399}, "sites": [["Tl", "2a", 0, 0, 0.25], ["Tl", "4c", "1/3", "2/3", 0.25], ["Ag", "6g", 0.2942, 0, 0.25], ["Se", "12i", 0.2035, 0.407, 0]], "relaxed_in": "r²SCAN+D3", "starting_structure": "a measured one from the Crystallography Open Database", "before_relaxation": {"space_group": "P-31m", "cell": {"a": 9.7, "c": 8.25}, "sites": [["Tl", "2e", 0, 0, 0.242], ["Tl", "4h", "1/3", "2/3", 0.242], ["Ag", "6k", 0.35, 0, 0.242], ["Se", "6i", 0.142, 0.858, 0], ["Se", "6j", 0.142, 0.858, 0.5]]}}, "measured": ["The calculation began from the structure of COD 1509541 (Kristallografiya 10 199 1965)."], "notes_on_the_results": {"notes": ["Relaxed TlAgSe₂: space group P6_3/mcm, 24 atoms in the primitive cell, 27.62 Å³ per atom, 7.07 g/cm³", "The crystal began in space group P-31m with 24 atoms in the primitive cell, and ended within 0.03 Å of this higher symmetry.", "Neighbours: Tl1 has 3 Ag at 2.99 Å and 2 Tl at 3.70 Å. Tl2 has 6 Se at 2.94 Å and 3 Ag at 3.61 Å [TlSe₆ trigonal prism]. Ag has 4 Se at 2.58 Å and 3 Tl (1 at 2.99 and 2 at 3.61 Å) [AgSe₄ square]. Se has 2 Ag at 2.58 Å (135° apart) and 2 Tl at 2.94 Å.", "DFT ends in this structure both from the starting structure and from a learned potential's guess.", "Formation energy: 0.068 eV per atom, from hcp Tl (space group P6_3/mmc), fcc Ag (space group Fm-3m) and trigonal Se (space group P3_121).", "Magnetism: no moments. No lower state came from starting with parallel or opposed spins. The first, coarse run had moments, which died in the relaxation.", "Band gap (r²SCAN+D3): none, so it is a metal. The density of states at the Fermi level, averaged over about 0.1 eV, is 0.58 per eV per atom."], "on_the_method": {"caveats": ["This structure dates from 1965 and is probably wrong: it has flat rings of six Se, and most of its Tl has no bond to Se."]}}, "run_times": {"this_calculation": ["The learned potential PET-MAD, first guess at the structure, which DFT may not use (24 atoms): 13 s on 4 vCPUs (AMD EPYC).", "r²SCAN+D3 single point, 3 runs (24 atoms): from 39 s (48 k-points, light settings) to 1.7 min (24 k-points, spin-polarised) on 4 vCPUs, summing to 3.4 min.", "r²SCAN+D3 single point, 10 runs (light settings): from 8 s (24 atoms, 80 k-points) to 45 s (48 atoms, 24 k-points, spin-polarised) on 16 vCPUs (AMD EPYC), summing to 4.0 min.", "r²SCAN+D3 relaxation, 5 runs (24 atoms): from 8 s (36 k-points, 2 steps) to 48 s (80 k-points, spin-polarised, 7 steps) on 16 vCPUs (AMD EPYC), summing to 2.5 min.", "r²SCAN+D3 single point with band energies (24 atoms, 96 k-points, bands at 55 k-points): 23 s on 16 vCPUs (AMD EPYC).", "s-dftd3, D3 dispersion energies at several volumes (24 atoms): 1 s on 4 vCPUs (AMD EPYC).", "Together these used 2.1 vCPU-hours."]}}